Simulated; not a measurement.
{"defect": "a vacancy of O", "place": "3.9 Å from the electrode's outer plane at interface 1, in the orthorhombic Hf₀.₅Zr₀.₅O₂", "stack": "orthorhombic Hf₀.₅Zr₀.₅O₂ between TiN(111) electrodes with 5.6 more O per nm²", "series": ["A vacancy of O (3-fold in the interior), in a stack of orthorhombic Hf₀.₅Zr₀.₅O₂ between TiN(111) electrodes with 5.6 more O per nm², by its depth"], "model": "The clean cell has 374 atoms and an area of 160 Å², with sides of 15.2 and 10.5 Å. It repeats the electrode and the oxide with no vacuum, so it's a shorted capacitor with two interfaces, whose outer planes of metal are 18.1 Å apart. The electrode is 7 atomic planes of rock-salt TiN(111), ending in Ti. It's strained by +1.6% and +1.3% in the plane, to fit the oxide, which has r²SCAN's lattice. The oxide has 9 O atoms beyond its formula for each interface. Its interior is polarised across the layers, from interface 2 towards interface 1, and its planes of Hf and Zr alternate. From interface 1 to 2, its planes of 12 cations have 20, 24, 25, 24, 24, 24 and 21 O atoms before, between and after them. The oxide's first layer at interface 1 is polarised the other way, which makes a head-to-head wall about 5 Å in, with an extra O atom. The learned potential PET-MAD annealed its faces from 2200 K, with springs that kept the electrode whole and the layers from mixing. r²SCAN took the lowest of 3 such stacks, tried 14 local disturbances on it (none of the last round lowered it by over 0.06 eV), and relaxed its atoms and period. It is one model, and a real interface has many structures. The Zr atoms at the head-to-head wall can trap electrons, which then count in the charge state of a defect beside them.", "method": "Plane-wave PAW DFT, with waves that fade out about a cutoff of 510 eV and end at 561, a shifted 2×2×1 k-mesh and 0.2 eV of Gaussian smearing, extrapolated to none. The meta-GGA r²SCAN and the screened hybrid HSE06 each relaxed all the atoms, and the meta-GGA LAK is a single point on r²SCAN's structures. Each functional's last run had a search for lower electronic states, and a free spin unless a note says otherwise. A hybrid gives the oxide the widest gap of these, and is the least suited to the metal. The learned potential PET-MAD relaxed 8 starts at this site. r²SCAN relaxed 2 of the resulting forms and the unrelaxed site, and then the lowest with its ions moved as for a higher and a lower charge. HSE06 began from r²SCAN's lowest, from any near rival of another charge, from the unrelaxed site, and with those moves if a level lay near the Fermi level. Before r²SCAN's lowest form was chosen, another learned potential relaxed 64 distortions of the best so far, which gave no new form to try. The lattice is the clean stack's. Every formation energy includes r²SCAN's step to a 4×4×1 mesh, which is +0.00 eV. The oxide's band edges are its bulk's in the same functional, lined up by the potential at its inner atoms. The cell is neutral, so any charge on the defect comes from the electrodes, whose Fermi level sets it. Every value is for this cell's 6.3 × 10¹³ defects per cm², with no correction to a lone defect. Inside the oxide that density favours smaller charges, lowers a positive defect's levels and raises a negative one's. No value has vibrations or temperature.", "known_errors": "Against 10 measured barriers for electrons, in stacks with stoichiometric interfaces, HSE06 was 1.34 eV off on average (42% of their size), mostly too low. That failed our check, as it did no better between like cases than predicting no change. Against 8 measured barriers for electrons, in stacks with oxidised interfaces, HSE06 was 0.80 eV off on average (25% of their size), mostly too low. That failed our check, as it did no better between like cases than predicting no change. A defect's shift of the barrier had the measured sign in 9 of 9 cases in HSE06, as a median over sites, though 7 of those medians were under 0.1 eV. No formation energy or size of a shift was checked. Where this model's barriers differ from a real gate's, a defect inside the oxide can take another charge there, and its energy differs by about its charge times that. In r²SCAN, doubling the cell's area (at one k-point) lowered the formation energies of charged defects inside the oxide by 0.07 to 0.21 eV in HfO₂ (four cases, averaging 3.5% of their mean size) and by 0.4 to 0.5 eV in SiO₂ (three, 23%). It moved two in amorphous Al₂O₃ by −0.1 and +0.7 eV, the second of which had rebuilt the small cell's glass, and two at an interface by up to 0.06 eV. A harder search, from other random starts, agreed within 0.02 eV in 22 of 23 sampled cases, and lowered one O vacancy in a glass by 1.4 eV (23%). Both used only PET-MAD. Further starts from another learned potential lowered 5 of 50 cases by over 0.1 eV, by a median of 0.4 eV (19%) and up to 4.8, and the method says whether this case had those. No search annealed, so a lower form can still be missed, above all in a glass.", "notes": ["The functionals give it different charges, as the electrode's gain shows, and so different shifts.", "The barrier's shift is this form's, and not the defect's in general. In r²SCAN another form is 0.07 eV higher, and at this cell's density shifts it by +0.21 eV instead of +0.05.", "In LAK and r²SCAN the oxide's inner atoms hold a little charge at the Fermi level, in the tails of the electrode's states or in states of their own.", "The clean oxide has filled states of its own in its gap, 1.1 eV under the Fermi level in r²SCAN.", "With a free spin HSE06 makes a false magnet of this electrode (0.19 μB on its average atom), which its values here include."], "conventions": "A formation energy exchanges atoms with O₂ molecules. Edges and peaks count from the Fermi level, and the near atoms' places from the defect, with z rising through the oxide from interface 1 to 2. The barrier runs from the Fermi level to the oxide's conduction edge, and HSE06's is for its own relaxed stack. The bands' shift fades towards a far electrode because the two are shorted. The barrier's shift follows that of the bands back to the nearer interface, and a positive one raises the electrode's effective work function. A peak is one in the density of Kohn–Sham states on the oxide's atoms near the defect, between −5 and +2.8 eV, and isn't a charge transition level. An orbital of both spins that lay wholly on those atoms would count as two states. The energy of moving this site's O atom elsewhere is the vacancy's formation energy plus that of the O in its new place, in a separate cell with r²SCAN's structure, so the two don't interact. A negative scavenging energy means that the electrode's interior would take it. An O that is added at the interface often takes another's site and pushes that one along it or into the oxide, so its energy depends on this model's structure.", "the_site_in_the_clean_stack_in_r²SCAN": [{"atom": "O172", "bonds_angstrom": ["Hf 2.00", "Hf 2.09", "Zr 2.12"], "bader_charge": -1.34}], "formation_energy_eV": {"HSE06": 5.87, "LAK": 5.89, "r²SCAN": 6.04}, "scavenging_energies_eV": {"between the electrode's inner atoms": {"HSE06": 6.95, "LAK": 7.36, "r²SCAN": 7.17}, "in a vacancy of N that the electrode already has": {"HSE06": 1.42, "LAK": 1.05, "r²SCAN": 1.11}}, "electron_barrier_of_the_clean_interface_eV": {"HSE06": 0.48, "LAK": 0.12, "r²SCAN": 0.15}, "shift_of_that_barrier_eV": {"HSE06": 0.05, "LAK": 0.23, "r²SCAN": 0.05}, "agreement_of_the_functionals": {"formation_energy": "the same sign in all, with a spread of 0.17 eV, or 3% of its mean size", "shift_of_the_barrier": "the same sign in all, with a spread of 0.18 eV, or 164% of its mean size"}, "relaxed_structure": {"HSE06": {"bonds_angstrom": {"Hf159": {"O175": 2.08, "O146": 2.13, "O357": 2.17, "O181": 2.18, "O182": 2.19, "O360": 2.34}, "Hf162": {"O176": 1.99, "O150": 2.1, "O185": 2.13, "O151": 2.2, "O357": 2.26, "O364": 2.27}, "Zr198": {"O222": 2.09, "O211": 2.15, "O185": 2.17, "O186": 2.2, "O207": 2.34, "O221": 2.51, "O175": 2.57}}, "distances_across_the_vacancy_angstrom": {"Hf159–Hf162": {"now": 3.29, "clean": 3.41}, "Hf162–Zr198": {"now": 3.51, "clean": 3.58}, "Hf159–Zr198": {"now": 3.39, "clean": 3.62}}, "new_bonds_between_host_atoms_angstrom": {"O175–Zr198": 2.57}, "largest_move_of_a_host_atom_angstrom": {"within 5 Å": 0.2, "beyond": 0.06}, "near_atoms_angstrom": {"Hf159": [-1.28, -1.02, -1.02], "Zr198": [1.13, -0.95, 1.36], "Hf162": [0.8, 1.53, -1.1], "O185": [2.14, 0.66, 0.31], "O207": [-0.36, 0.5, 2.43], "O175": [-0.41, -2.55, 0.08], "O357": [-0.82, 0.61, -2.39], "O176": [-0.57, 2.53, -0.06], "O181": [-2.57, 0.51, -0.16], "Zr195": [-1.77, 1.74, 1.47], "O186": [2.11, -2.12, -0.22], "O360": [0.32, -2.0, -2.41], "O150": [2.17, 0.65, -2.43], "O211": [-0.21, -2.12, 2.56], "O182": [-2.74, -1.94, 0.32], "Hf163": [3.36, -0.68, -0.96], "O222": [1.94, -0.06, 3.08], "O151": [2.03, 3.12, -0.21], "O146": [-2.62, -1.95, -2.39], "O364": [0.28, 3.29, -2.44], "O221": [2.39, -2.64, 2.72]}}, "r²SCAN": {"bonds_angstrom": {"Hf159": {"O175": 2.09, "O146": 2.14, "O357": 2.16, "O181": 2.17, "O182": 2.2, "O360": 2.35}, "Hf162": {"O176": 2.0, "O150": 2.1, "O185": 2.13, "O151": 2.2, "O357": 2.24, "O364": 2.28}, "Zr198": {"O222": 2.12, "O211": 2.15, "O185": 2.17, "O186": 2.2, "O207": 2.33, "O175": 2.48, "O221": 2.57}}, "distances_across_the_vacancy_angstrom": {"Hf159–Hf162": {"now": 3.28, "clean": 3.4}, "Hf162–Zr198": {"now": 3.5, "clean": 3.59}, "Hf159–Zr198": {"now": 3.36, "clean": 3.6}}, "new_bonds_between_host_atoms_angstrom": {"O175–Zr198": 2.48}, "largest_move_of_a_host_atom_angstrom": {"within 5 Å": 0.2, "beyond": 0.07}}, "r²SCAN's other form, which is the lowest in LAK": {"bonds_angstrom": {"Hf159": {"O175": 2.11, "O181": 2.13, "O357": 2.16, "O146": 2.19, "O182": 2.22, "O360": 2.5}, "Hf162": {"O176": 2.0, "O150": 2.1, "O185": 2.13, "O151": 2.19, "O357": 2.25, "O364": 2.29}, "Zr198": {"O211": 2.13, "O185": 2.17, "O222": 2.21, "O207": 2.25, "O186": 2.26, "O175": 2.37}}, "distances_across_the_vacancy_angstrom": {"Hf159–Hf162": {"now": 3.24, "clean": 3.4}, "Hf162–Zr198": {"now": 3.38, "clean": 3.59}, "Hf159–Zr198": {"now": 3.12, "clean": 3.6}}, "new_bonds_between_host_atoms_angstrom": {"O175–Zr198": 2.37}, "broken_bonds_angstrom": {"Zr198–O221": 2.92}, "largest_move_of_a_host_atom_angstrom": {"within 5 Å": 0.41, "beyond": 0.1}}}, "other_minima_without_the_electronic_search": {"HSE06": [{"eV_higher": 0.15, "spin_in_the_oxide_muB": 0.9}], "r²SCAN": [{"eV_higher": 0.07, "spin_in_the_oxide_muB": 0.8}]}, "electrons": {"HSE06": {"oxide_edges_nearest_the_defect_in_the_clean_stack_eV": {"valence": -5.01, "conduction": 0.56}, "those_edges_as_the_layer_of_defects_shifts_them_eV": {"valence": -4.99, "conduction": 0.58}, "peaks_that_it_adds_in_that_gap": [{"eV": -1.73, "state": "filled", "states_on_the_near_atoms": 1.4, "mostly_on": ["Hf159", "Hf162", "Zr198"]}], "bader_electrons_gained_by_the_electrode": -0.01, "bader_charges": {"Hf159": 2.14, "Hf162": 2.38, "Zr198": 2.26}, "their_changes_from_the_clean_stack": {"Hf159": -0.59, "Hf162": -0.35, "Zr198": -0.27}, "spin_on_the_near_atoms_muB": 0.0, "shift_of_the_oxide's_bands_eV_by_distance_from_that_interface": {"4 Å": 0.01, "7 Å": 0.03, "10 Å": 0.03, "12 Å": 0.02, "15 Å": 0.02}}, "LAK": {"oxide_edges_nearest_the_defect_in_the_clean_stack_eV": {"valence": -4.38, "conduction": 0.2}, "those_edges_as_the_layer_of_defects_shifts_them_eV": {"valence": -4.27, "conduction": 0.31}, "peaks_that_it_adds_in_that_gap": [{"eV": -1.87, "state": "filled", "states_on_the_near_atoms": 1.6, "mostly_on": ["Zr198", "Hf159", "Hf162"]}, {"eV": -0.43, "state": "filled", "states_on_the_near_atoms": 0.7, "mostly_on": ["Hf159", "Zr198"]}], "bader_electrons_gained_by_the_electrode": -0.39, "bader_charges": {"Hf159": 1.98, "Hf162": 2.37, "Zr198": 2.06}, "their_changes_from_the_clean_stack": {"Hf159": -0.75, "Hf162": -0.36, "Zr198": -0.46}, "spin_on_the_near_atoms_muB": 0.79, "shift_of_the_oxide's_bands_eV_by_distance_from_that_interface": {"4 Å": 0.11, "7 Å": 0.15, "10 Å": 0.12, "12 Å": 0.09, "15 Å": 0.05}}, "r²SCAN": {"oxide_edges_nearest_the_defect_in_the_clean_stack_eV": {"valence": -4.22, "conduction": 0.23}, "those_edges_as_the_layer_of_defects_shifts_them_eV": {"valence": -4.2, "conduction": 0.25}, "peaks_that_it_adds_in_that_gap": [{"eV": -1.44, "state": "filled", "states_on_the_near_atoms": 1.5, "mostly_on": ["Hf159", "Hf162", "Zr198"]}], "bader_electrons_gained_by_the_electrode": -0.01, "bader_charges": {"Hf159": 2.1, "Hf162": 2.32, "Zr198": 2.21}, "their_changes_from_the_clean_stack": {"Hf159": -0.58, "Hf162": -0.36, "Zr198": -0.28}, "spin_on_the_near_atoms_muB": 0.0, "shift_of_the_oxide's_bands_eV_by_distance_from_that_interface": {"4 Å": 0.02, "7 Å": 0.03, "10 Å": 0.03, "12 Å": 0.02, "15 Å": 0.01}}}, "run_times": ["search of the defect's forms with the learned potential PET-MAD, 5 runs (373 to 375 atoms): 249 to 1,255 s each on 16 vCPUs (AMD EPYC, Intel Xeon).", "relaxation with r²SCAN, 16 runs (373 to 375 atoms): 123 to 2,384 s each on 32 vCPUs (AMD EPYC).", "single point with r²SCAN, 13 runs (373 to 375 atoms): 703 to 1,711 s each on 32 vCPUs (AMD EPYC, Intel Xeon).", "relaxations with a learned potential, and not DFT, 5 runs (373 to 375 atoms): 10 to 13 s each on one shared H100.", "single point with HSE06, 6 runs (373 to 375 atoms): 134 to 2,319 s each on one H200.", "relaxation with HSE06, 3 runs (373 to 374 atoms): 186 to 435 s each on one H200.", "relaxation with HSE06, 2 runs (373 atoms): 248 to 372 s each on one H100.", "single point with LAK, 7 runs (373 to 375 atoms): 1,137 to 2,212 s each on 32 vCPUs (AMD EPYC, Intel Xeon).", "survey of an interstitial's places with the learned potential PET-MAD, 2 runs (375 atoms): 281 to 320 s each on 16 vCPUs (AMD EPYC, Intel Xeon).", "single point with HSE06, 3 runs (373 to 375 atoms): 145 to 151 s each on one H100.", "single point with PBEsol, 5 runs (373 to 375 atoms): 508 to 1,277 s each on 32 vCPUs (AMD EPYC)."]}